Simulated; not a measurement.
{"formula": "BiScS3", "space_group": "P2_1/m", "property": "point defect", "of": {"defect": "Pb on Bi's site"}, "method": {"name": "HSE06 supercell at one k-point, with the atoms held where r²SCAN+rVV10 left them after a search in PBEsol, and corrected for its size", "program": "VASP 6.6.1, with our DFT code for the band gap and the permittivities, and pydefect 0.10.1 for the correction", "known_error": "Only two deep acceptors' levels were checked, which were 0.06 and 0.13 eV deeper than measured; it binds localised holes less deeply than our study in r²SCAN, by up to 2 eV in the widest gaps."}, "notes": ["Charges from +3 to −1 were calculated, in a supercell of 50 atoms whose images lie 10.0 Å apart. There, at one mean-value k-point, away from Γ, VASP relaxed 16 defect structures with PBEsol, and then, with r²SCAN+rVV10, the best at each charge that the defect held. A relaxation stops, often at its first step in the second functional, once it is predicted to gain under 4 meV more in the first or 8 meV in the second, and that gain is counted. One that runs out of steps may have up to 50 meV left. The size correction (after Kumagai and Oba) uses a static permittivity of 13 to 47 by axis.", "Only the nearest neighbours are listed, so longer bonds may be left out.", "The remaining notes are on the crystal's structure and ground state.", "Without spin–orbit coupling, the gap in r²SCAN+rVV10 of a compound of Pb, Bi or Po can be far wider than the real one, as it is in PbTe and Bi₂Te₃.", "With spin–orbit coupling a gap in r²SCAN+rVV10 is usually too narrow, so it needn't be nearer the real one than the gap without."], "caution": "Some of these results are doubtful; see the notes after them.", "values": {"host_band_gap_eV": 1.81, "stable_charges": [2, 1, -1], "further_charges_may_be_stable": true, "transition_levels": [{"charges": "+2/+1", "above_valence_band_eV": 0.1, "below_conduction_band_eV": 1.71}, {"charges": "+1/-1", "above_valence_band_eV": 0.19, "below_conduction_band_eV": 1.62}]}, "structure": {"cell": {"a": 6.365, "b": 3.831, "c": 10.6, "beta": 103.85}, "sites": [["Bi", "2e", 0.1316, 0.25, 0.1599], ["Sc", "2e", 0.2622, 0.25, 0.5174], ["S", "2e", 0.5184, 0.25, 0.3557], ["S", "2e", 0.7262, 0.25, 0.9698], ["S", "2e", 0.9536, 0.25, 0.6301]], "relaxed_in": "r²SCAN+rVV10", "starting_structure": "a calculated one from the Alexandria database"}, "ground_state": {"method": "r²SCAN+rVV10", "program": "our DFT code", "energy_above_hull_meV_per_atom": 50, "magnetic_order": "none"}, "notes_on_the_results": {"notes": ["VASP then ran HSE06 on five of the defect's structures and on the perfect cell, with the atoms held. Those are the states that were stable in r²SCAN or might become so, and the hybrid hasn't tested any other charge. The valence-band top is the perfect cell's highest level, moved by r²SCAN's step from its k-point to the true top, and the gap of 1.8 eV is HSE06's by our DFT code. These values leave out spin–orbit coupling, which narrows the ground state's gap by 0.29 eV.", "As the Fermi level rises through the gap, the defect's charge goes from +2 to +1, then −1. (+2/+1) lies 0.10 eV above the valence-band top and 1.71 eV below the conduction-band bottom. (+1/−1) lies 0.19 eV above the valence-band top and 1.62 eV below the conduction-band bottom. It takes more than one electron at once, but there the charge 0 lies 0.03 eV higher, so near that a negative U isn't shown.", "Counting from the valence-band top, the study from r²SCAN+rVV10's energies, in the same gap, has (0/−1) at 0.26 eV. That study's energy at a charge of 0 isn't plain r²SCAN's, whose self-interaction tends to spread a carrier. The trapped hole's energy is taken from its orbital, as calculated in the same structure without that carrier.", "At a charge of −1, it has 6 S at 2.78 to 3.11 Å, where Bi had 6 S at 2.64 to 3.08 Å. At a charge of +1, it has 6 S at 2.83 to 3.09 Å, where Bi had 6 S at 2.64 to 3.08 Å, and lies 0.6 Å off the site, and 2 S atoms have moved 1.0 Å off their sites, and two S have formed a bond of 2.07 Å. At a charge of +2, with one unpaired electron and 72% of the atoms' spin on two S, it has 6 S at 2.90 to 3.00 Å, where Bi had 6 S at 2.64 to 3.08 Å, and lies 0.5 Å off the site, and 2 S atoms have moved 1.1 Å off their sites, and two S have formed a bond of 1.99 Å.", "Spin–orbit coupling is left out, and could move a level in the 6p shell of Pb by half an eV or more, though hardly one in its 6s shell. That near the valence-band top, and at so high a charge, (+2/+1) may not lie in the gap at all, given the error of the correction for the cell's size.", "No starting structure put a second hole into the first one's distortion, so a state with two may lie lower than any here, which would deepen its level or add one."]}, "run_times": {"this_property": ["Our DFT code, r²SCAN single point, 2 runs (10 atoms): 9 s (36 k-points) and 20 s (150 k-points) on 4 vCPUs (AMD EPYC).", "Our DFT code, r²SCAN single point with band energies (10 atoms, 36 k-points, bands at 101 k-points): 8 s on 16 vCPUs (AMD EPYC).", "Our DFT code, r²SCAN single point with band energies, 2 runs (10 atoms, 36 k-points): 10 s (bands at 24 k-points) and 13 s (bands at 10 k-points) on 4 vCPUs (AMD EPYC).", "Our DFT code, HSE06 single point with band energies (10 atoms, 60 k-points, bands at 1 k-point): 2.0 min on 16 vCPUs (AMD EPYC).", "Our DFT code, r²SCAN single point with band energies (10 atoms, 80 k-points, bands at 4 k-points): 11 s on 4 vCPUs (AMD EPYC).", "Our DFT code, r²SCAN DFPT Γ-point phonons, permittivity and Born charges with their ground state (10 atoms, 60 k-points, further k-points of its own for the field's response): 32 s on 16 vCPUs (AMD EPYC).", "pydefect, finite-size charge corrections, 27 runs: 2 to 5 s each on 4 vCPUs (AMD EPYC), summing to 86 s.", "Its runs, timed or not, include those on the perfect crystal, and the semilocal search for the defect's structures."]}}